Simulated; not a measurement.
{"formula": "C14H10BrNO2", "space_group": "Cc", "property": "refractive index and optical absorption", "method": {"name": "r²SCAN+rVV10 by independent particles, moved to HSE06's gap, without excitons, local fields, phonons or spin–orbit coupling", "program": "dft", "known_error": "In our tests on three crystals of molecules or rare-gas atoms the refractive index was 6 to 9% too high, partly because their relaxed cells are denser than the measured ones."}, "notes": ["Local fields, which are strong in a molecule or a molecular ion, would lower the index most along its bonds, and can halve the birefringence, though they hardly changed a carbonate's.", "The onsets rest on HSE06's gap, which is too narrow in such crystals, and leave out excitons, which lower a real edge and so take back much of that error, or reverse it. In our two tests, that gap lay 0.3 and 0.4 eV above the measured edge of absorption.", "Coordinates of k are in the reciprocal axes of the conventional cell.", "The remaining notes are on the crystal's structure and ground state.", "In a crystal of molecules, the gap in r²SCAN+rVV10 was typically 35 to 45% narrower than by G₀W₀ in our tests."], "structure": {"cell": {"a": 9.208, "b": 22.428, "c": 7.001, "beta": 124.46}, "sites": [["C", "4a", 0, 0.0027, 0], ["C", "4a", 0.0046, 0.3583, 0.684], ["C", "4a", 0.0018, 0.0644, 0.9879], ["C", "4a", 0.1471, 0.2744, 0.0374], ["C", "4a", 0.1561, 0.3272, 0.7471], ["C", "4a", 0.1722, 0.0201, 0.5681], ["C", "4a", 0.1779, 0.0842, 0.046], ["C", "4a", 0.2013, 0.4956, 0.3766], ["C", "4a", 0.2026, 0.4334, 0.364], ["C", "4a", 0.2293, 0.2854, 0.9248], ["C", "4a", 0.3511, 0.4715, 0.9458], ["C", "4a", 0.3535, 0.4024, 0.421], ["C", "4a", 0.4209, 0.1518, 0.2974], ["C", "4a", 0.497, 0.1945, 0.4752], ["H", "4a", 0.0813, 0.4822, 0.8304], ["H", "4a", 0.0826, 0.4091, 0.3072], ["H", "4a", 0.172, 0.1026, 0.897], ["H", "4a", 0.1982, 0.2415, 0.1734], ["H", "4a", 0.2178, 0.3362, 0.6565], ["H", "4a", 0.2476, 0.1165, 0.3633], ["H", "4a", 0.3493, 0.2618, 0.9782], ["H", "4a", 0.3517, 0.4233, 0.9551], ["H", "4a", 0.3536, 0.3541, 0.4098], ["H", "4a", 0.4514, 0.1088, 0.0466], ["O", "4a", 0.2243, 0.0713, 0.5987], ["O", "4a", 0.2747, 0.0264, 0.0928], ["N", "4a", 0.2663, 0.1233, 0.235], ["Br", "4a", 0.3895, 0.2117, 0.6346]], "relaxed_in": "r²SCAN+rVV10", "starting_structure": "a measured one from the Crystallography Open Database"}, "values": {"refractive_index_at_long_wavelengths": 1.79, "electronic_permittivity": 3.2, "refractive_index_at_589_nm": 1.84, "refractive_index_at_589_nm_by_polarisation": {"nearly perpendicular to the ab plane": 1.67, "along b": 1.86, "at 3° from a": 1.97}, "birefringence_at_long_wavelengths": 0.258, "birefringence_at_589_nm": 0.291, "abbe_number": 22, "onset_of_direct_absorption_at_1_per_μm_eV": 3.91, "onset_above_band_gap_eV": 0.05, "onset_of_direct_absorption_at_10_per_μm_eV": 4.82, "direct_absorption_at_589_nm_per_μm": 0, "efficiency_of_an_ideal_solar_cell_0.5_μm_thick_by_direct_absorption_percent": 0.1}, "ground_state": {"method": "r²SCAN+rVV10", "program": "dft", "energy_above_hull_meV_per_atom": 256, "magnetic_order": "none"}, "notes_on_the_results": {"notes": ["Every transition is moved up by 0.83 eV, which makes the least direct gap 3.89 eV, as in HSE06. The band gap in HSE06 is 3.86 eV, and without phonons nothing is absorbed between the two.", "The transition across r²SCAN+rVV10's least direct gap, at a point near k = (0.28, 1, −0.37), is weak: its Kane energy 2|p|²/m is 0.02 eV, as a mean over polarisations. The first transition at that point whose mean Kane energy is 1 eV or more lies 1.16 eV higher.", "The polarisations' onsets lie close together: their spread, from where one reaches 1 per μm to where all do, is 0.07 eV.", "Up to 11 eV, the mean ε₂, smoothed by 0.1 eV, has 6 peaks, of which the lowest in energy and the most prominent are 4.9 at 5.1 eV, 4.9 at 5.6 eV, 4.7 at 5.9 eV and 3.5 at 6.4 eV.", "The remaining notes are on the crystal's structure and ground state.", "Its volume ends 5% smaller than in the measured structure from which it began. The calculation leaves out thermal and zero-point expansion."]}, "run_times": {"this_property": ["HSE06 single point with band energies (56 atoms, 12 k-points, bands at 4 k-points): 32 s on 16 vCPUs (AMD EPYC).", "r²SCAN+rVV10 single point with independent-particle optics (56 atoms, 32 k-points, 231 bands, k·p interpolation between the k-points): 75 s on 16 vCPUs (Intel Xeon).", "r²SCAN+rVV10 single point with independent-particle optics (56 atoms, 32 k-points, 1 k-point for the optics, 80 empty bands): 29 s on 16 vCPUs (AMD EPYC).", "Together these used 36 vCPU-minutes."]}}